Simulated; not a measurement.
{"step": "CHCHCHCHC* → CHCHCH* + CHC*", "face": "IrAl(110)", "about": "Part of a network of reactions for the thermal atomic layer deposition of IrAl on itself. The slab was cut from the crystal at rev-vdW-DF2's lattice (a = 3.006 Å), and is 6.5 Å thick, with its lowest 50% of atoms held and Al and Ir outermost. In rev-vdW-DF2 it had the lowest surface energy, by only 1 to 3%, of 8 endings of 5 low-index faces that aren't polar, each in its smallest cell, at chemical potentials midway between those of the film's equilibria with its two neighbouring solids. In rev-vdW-DF2's tests of this slab with Cl, CO and an adatom, a finer k-mesh than the energies' moved an energy of adsorption by up to 0.04 eV (2.2%), a wider cell (where the site was the same) by 0.02 eV (1.0%), and more held layers by 0.08 eV (4.1%), where the percentages are of those energies' mean size.", "method": "Plane-wave PAW DFT in our DFT code. rev-vdW-DF2 made the structures and vibrations, from starts that learned potentials proposed, and r²SCAN+rVV10, optB88-vdW and RPBE are single points on those structures. optB88-vdW is close kin to rev-vdW-DF2, so their agreement shows little, and RPBE has no dispersion, so it binds large fragments too weakly. A star marks what is adsorbed. Each fragment is alone in its cell on a clean face, where a film that grows is crowded and rough. Energies are electronic, with no zero-point energy unless they say so. The slab is Al32Ir32, with its lowest 32 atoms held, in a cell of 1.02 nm² by 22.5 Å, with a dipole correction. Its k-mesh is 2×2 shifted for structures and 3×3 for energies, which are extrapolated from a Gaussian smearing of 0.2 eV. Each energy had a search for lower electronic states. rev-vdW-DF2's also tested for a magnet, and the other methods have spin only where it found one. Wavenumbers are with the slab held still, so by the reduced mass the stretch of a bond to one of its atoms is too low, by up to about half where that atom is much the lighter. Reactants and products are each at their lowest found, and apart, from runs that aren't among those timed here. Atoms count as bonded within 1.22 times the sum of their covalent radii plus 0.1 Å, and hollows of different stacking aren't told apart.", "search": "The learned potential PET-MAD began 18 scans and 40 guesses with the bonds half made, and refined the lowest, which it also tried at 24 other places. Another learned potential climbed from 32 copies of the lowest tops. DFT tried 4 of the lowest paths, and a lower one may exist. Moves between sites and conformers are taken to be faster than the step. One calculator jumped between all these structures, which is the likely cause of any warning on its trajectory's energy.", "known_errors": ["Against 15 barriers of small molecules on Ru, Rh, Ir and NiAl, derived from measurements (three are those of functionals that match molecular beams, one of them RPBE), the mean absolute error was 0.41 eV (46% of the mean size) in rev-vdW-DF2, 0.50 (55%) in r²SCAN+rVV10, 0.35 (39%) in optB88-vdW and 0.16 (18%) in RPBE. On average rev-vdW-DF2 put the 7 from the gas 0.56 eV (77%) too low, the 5 splittings on the surface 0.29 eV (31%) too low and the 3 recombinations 0.28 eV (22%) too high. In rev-vdW-DF2, 29 differences between them of over 0.2 eV (0.87 on average) were 58% off, and 86% had the right sign. So rev-vdW-DF2 missed our pass mark (0.2 eV and 25%, with differences under 50% off and 85% right in sign). RPBE met it. Trends between faces are barely tested. No measured case had a halogen, a precursor or a large ligand, or was on Mo or a silicide.", "A random 162 steps were searched again on PET-MAD alone, about three times as hard and from another seed. In rev-vdW-DF2 its top was over 0.1 eV lower (about 14% of a typical barrier) in 24, and that much higher in 11. Only 10 of the lower ones were converged saddles that lead to the products, and those were at most 0.5 eV lower.", "As a test of the program alone, VASP made r²SCAN+rVV10 single points on the same structures for 1099 steps of smaller fragments without spin. Its barriers differed from our DFT code's by a mean 0.004 eV (0.6% of their mean size), and by at most 0.03."], "outcome": "The top is a saddle that was converged on DFT's forces, with a negative curvature along its mode. DFT relaxations from its two sides gave the structures before and after it. Those could stop at 0.05 eV/Å, so either may be a shelf and no true minimum.", "top_above_the_reactants_eV": {"rev-vdW-DF2": 1.02, "r²SCAN+rVV10": 1.02, "optB88-vdW": 0.97, "RPBE": 0.88, "range": "0.14 eV, 14% of their mean size (0.05 eV without RPBE)"}, "reaction_energy_eV": {"rev-vdW-DF2": -0.07, "r²SCAN+rVV10": -0.22, "optB88-vdW": -0.08, "RPBE": -0.24, "range": "0.17 eV, 111% of their mean size (0.15 eV without RPBE)", "signs": "agree"}, "rates": {"about": "By transition-state theory, at kT/h over the highest in free energy of the top and the two sides, with no tunnelling, diffusion or count of equivalent paths. Where two fragments meet, a constant is per site, and is to be multiplied by both coverages. The adsorbate's atoms vibrate harmonically on a rigid slab, with imaginary modes and those under 50 cm⁻¹ raised to that, which understates the entropy of what is loosely bound.", "°C": [200, 300, 400], "forward": {"rev-vdW-DF2_zero_point_change_to_the_top_eV": -0.1, "rev-vdW-DF2_prefactor_over_the_top_at_300_°C_per_s": "4.7e+13", "log10_rate_constant_per_s": {"rev-vdW-DF2": [3.8, 5.6, 6.9], "r²SCAN+rVV10": [3.8, 5.6, 6.9], "optB88-vdW": [4.3, 6.1, 7.3], "RPBE": [5.3, 6.8, 7.9], "range": [1.5, 1.2, 1.0], "range_without_RPBE": [0.5, 0.5, 0.4]}}, "backward": {"rev-vdW-DF2_zero_point_change_to_the_top_eV": -0.02, "rev-vdW-DF2_prefactor_over_the_top_at_300_°C_per_s": "8.1e+12", "log10_rate_constant_per_s": {"rev-vdW-DF2": [1.4, 3.5, 4.9], "r²SCAN+rVV10": [-0.1, 2.2, 3.9], "optB88-vdW": [1.9, 3.9, 5.3], "RPBE": [1.1, 3.2, 4.7], "range": [2.0, 1.7, 1.4], "range_without_RPBE": [2.0, 1.7, 1.4]}}}, "in_rev-vdW-DF2": {"apart": {"CHCHCHCHC*": "C to 1 Al and 2 Ir; C to 1 Ir (×2); C to 1 Al; C to 1 Al and 1 Ir", "CHCHCH*": "C to 1 Ir (×2)", "CHC*": "C to 2 Al and 1 Ir (×2)"}, "along_the_path": {"before": {"eV_against_the_top_on_the_structures_mesh": -0.62, "parting_C2–C4_Å": 1.53, "bonded": "C to 1 Al and 1 Ir (×2); C to 1 Al (×2); C to 1 Ir"}, "top": {"eV_against_the_top_on_the_structures_mesh": 0.0, "parting_C2–C4_Å": 2.12, "bonded": "C to 1 Al and 1 Ir (×2); C to 1 Al; C to 1 Ir"}, "after": {"eV_against_the_top_on_the_structures_mesh": -0.96, "parting_C2–C4_Å": 4.12, "bonded": "C to 1 Al and 2 Ir; C to 1 Al and 1 Ir; C to 1 Ir (×2)"}}, "at_the_top": {"bonds_to_the_slab_Å": {"C1–Ir(s)": [1.9], "C1–Al(s)": [2.24], "C2–Al(s)": [2.28], "C4–Ir(s)": [2.04], "C8–Ir(s)": [2.06], "C8–Al(s)": [2.54]}, "own_bonds_Å": {"C1–C2": 1.29, "C2–H3": 1.08, "C4–H5": 1.09, "C4–C6": 1.44, "C6–H7": 1.1, "C6–C8": 1.38, "C8–H9": 1.1}, "bader_charge_e": -1.17, "bader_charges_e": {"C1": -0.47, "C2": -0.34, "H3": 0.12, "C4": -0.19, "H5": 0.05, "C6": -0.05, "H7": 0.02, "C8": -0.32, "H9": 0.02}, "work_function_eV": {"clean": 5.22, "with_it": 4.55}, "d_band_centre_of_the_bonded_atoms_when_clean_eV": -1.69, "largest_move_of_a_slab_atom_Å": 0.16, "wavenumbers_cm-1": "415i 75 172 214 223 337 391 423 465 513 526 598 670 743 814 924 946 1014 1115 1205 1298 1428 1621 2975 3000 3024 3183", "structure_Å": "C1 0.00 0.00 1.47; C2 -1.04 0.26 2.19; H3 -1.51 -0.09 3.10; C4 -1.93 2.14 1.79; H5 -2.70 1.76 2.46; C6 -0.97 3.03 2.40; H7 -0.73 2.86 3.46; C8 -0.35 4.07 1.74; H9 0.35 4.64 2.37; Al(s) -1.72 -0.13 0.05; Ir(s) 1.01 -0.15 -0.14; Ir(s) -2.48 2.39 -0.17; Al(s) 0.22 2.41 -0.09; Ir(s) -0.76 4.80 -0.14"}}, "run_times": ["a search for a fragment's poses with the learned potential PET-MAD (73 atoms): 374 s on 16 vCPUs (AMD EPYC).", "a search for a step's saddles with the learned potential PET-MAD (73 atoms): 574 s on 16 vCPUs (AMD EPYC).", "rev-vdW-DF2 search for a saddle and its ends in our DFT code, with the learned potential PET-MAD choosing the steps, 2 runs (73 atoms): 325 to 743 s each on 16 vCPUs (AMD EPYC, Intel Xeon).", "rev-vdW-DF2 relaxation of a slab in our DFT code (64 atoms): 18 s on 16 vCPUs (AMD EPYC).", "rev-vdW-DF2 single point on a slab in our DFT code, with a search for lower electronic states, 3 runs (64 to 73 atoms): 18 to 173 s each on 16 vCPUs (AMD EPYC).", "r²SCAN+rVV10 single point on a slab in our DFT code, with a search for lower electronic states, 2 runs (64 to 73 atoms): 67 to 241 s each on 16 vCPUs (AMD EPYC, Intel Xeon).", "optB88-vdW single point on a slab in our DFT code, with a search for lower electronic states, 2 runs (64 to 73 atoms): 24 to 42 s each on 16 vCPUs (AMD EPYC).", "RPBE single point on a slab in our DFT code, with a search for lower electronic states, 2 runs (64 to 73 atoms): 18 to 41 s each on 16 vCPUs (AMD EPYC, Intel Xeon).", "searches for saddles and their ends with a learned potential, and not DFT (73 atoms): 14 s on one shared H100.", "rev-vdW-DF2 force constants of an adsorbate by finite differences in our DFT code, 2 runs (73 atoms): 218 to 363 s each on 16 vCPUs (AMD EPYC, Intel Xeon)."]}